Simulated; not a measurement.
{"formula": "Zr3Co2CuAl3", "space_group": "P-62m", "property": "surface energy and work function", "of": {"face": "(1 0 -1 0)", "termination": "half a plane of ZrCuAl, with Al at 1.57 Å beneath it as cut"}, "method": {"name": "r²SCAN on a slab", "program": "dft", "known_error": "In our r²SCAN tests on four faces of Fe and Ni, work functions were 0.25 to 1.0 eV too low, and Fe's mean surface energy matched measurement; other magnets' are untested."}, "notes": ["The slab was started in the crystal's magnetic order, and no other was tried at the face.", "The surface stress is rough: in our test on one face of a metal, it went from 0.8 to 1.9 N/m with the mesh and the thickness.", "The moments are sizes, for each element's outermost atoms, however deep those lie. Each is within a sphere whose radius is about 0.4 of its atom's shortest bond, so a change in that bond at the face changes the value by that alone.", "The cut leaves half of one plane on each side, and a face that ends in a whole plane can have very different values.", "The slab is bare and stoichiometric. A learned potential (PET-OMat) chose its cut and starting positions, from which r²SCAN relaxed it. A reconstruction may have been missed, and no other thickness was tried.", "The remaining notes are on the crystal's structure and ground state.", "r²SCAN can give a metal moments that are too large, or that the real one lacks, and can choose the wrong order."], "structure": {"cell": {"a": 7.062, "c": 3.348}, "sites": [["Zr", "3f", 0.4072, 0, 0], ["Co", "2d", "1/3", "2/3", 0.5], ["Cu", "1a", 0, 0, 0], ["Al", "3g", 0.7426, 0, 0.5]], "relaxed_in": "r²SCAN", "starting_structure": "a calculated one from the Open Quantum Materials Database", "slab": {"atoms": 36, "thickness_A": 12.2, "surface_cell": {"a": 3.35, "b": 14.12, "gamma": 90.0}}}, "values": {"surface_energy_J_per_m2": 2.27, "work_function_eV": 4.12, "tensile_surface_stress_averaged_over_directions_N_per_m": 1.3, "outer_atoms_move_out_from_slab_middle_A": {"Cu": -0.09, "Al": 0.04, "Zr": -0.25}, "moment_within_spheres_of_topmost_atoms_μB": {"Co": {"least": 1.12, "greatest": 1.48}}, "their_moment_within_spheres_in_the_crystal_μB": {"Co": 1.22}}, "ground_state": {"method": "r²SCAN", "program": "dft", "energy_above_hull_meV_per_atom": 0, "magnetic_order": "antiferromagnetic"}, "notes_on_the_results": {"notes": ["The cut breaks 16.9 Zr–Al (3.02 Å), 8.5 Cu–Al (2.47 Å), 8.5 Zr–Co (2.72 Å), 8.5 Zr–Cu (2.88 Å) and 4.2 Co–Al (2.66 Å) bonds per nm², for the two new faces together.", "Another cut of this face gives 2.12 J/m², as the mean of its two sides."]}, "run_times": {"this_property": ["The learned potential PET-OMat, first guess at the structure, which DFT may not use (9 atoms): 10 s on 4 vCPUs (AMD EPYC).", "The learned potential PET-OMat, screening and relaxations of candidate slabs, 3 runs (at most 96 atoms): from 53 s (1 face) to 3.4 min (9 faces) on 16 vCPUs (AMD EPYC), summing to 5.4 min.", "r²SCAN relaxation in a fixed cell, 5 runs (spin-polarised, cell with vacuum): from 2.6 min (27 atoms, 33 k-points, 6 steps) to 4.8 min (45 atoms, 25 k-points, 6 steps) on 16 vCPUs, summing to 19 min.", "r²SCAN single point, 9 runs (spin-polarised): from 84 s (9 atoms, 1,496 k-points) to 7.5 min (45 atoms, 49 k-points, cell with vacuum) on 16 vCPUs, summing to 28 min.", "Together these used 14 vCPU-hours.", "These runs were for 5 cuts of its faces together."]}}